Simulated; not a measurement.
{"formula": "MnRuIr3", "space_group": "C2/m", "property": "Bader charges", "method": {"name": "r²SCAN, with Bader's analysis of the density", "program": "our DFT code", "known_error": "In our tests on over 100 crystals, our DFT code's and VASP's mean charges of an element differed by 0.01 e in the median, and by about 0.3 e at most, in perchlorates, where our DFT code's match a calculation with all the electrons."}, "notes": ["Sites are numbered by element in the order of the structure's list, and are given only where an element's atoms differ by 0.05 e or more.", "A Bader charge is not an oxidation state: in a salt it's usually smaller, and in an alloy it also counts how the atoms share the space.", "Our own script averages the atoms' charges, and gives any maximum of the density on a bond between two like atoms of a non-metal or metalloid to those atoms.", "Electrons between the atoms, as in an electride, count as an atom's unless the density has a maximum there.", "The values leave out spin–orbit coupling.", "The remaining notes are on the crystal's structure and ground state.", "r²SCAN can give a metal moments that are too large, or that the real one lacks, and can choose the wrong order."], "values": {"mean_charges_e": {"Mn": 0.89, "Ru": 0.21, "Ir": -0.37}, "charges_of_unlike_sites_e": {"Ir1": -0.22, "Ir2": -0.48, "Ir3": -0.4}, "mean_basin_volumes_Å3": {"Mn": 9.6, "Ru": 13.1, "Ir": 15.6}}, "structure": {"cell": {"a": 13.689, "b": 3.837, "c": 5.385, "beta": 100.59}, "sites": [["Mn", "4i", 0.1999, 0, 0.3493], ["Ru", "4i", 0.401, 0, 0.958], ["Ir", "4i", -0.0003, 0, 0.2454], ["Ir", "4i", 0.2, 0, 0.8501], ["Ir", "4i", 0.3983, 0, 0.4529]], "relaxed_in": "r²SCAN", "starting_structure": "a calculated one from the Alexandria database"}, "ground_state": {"method": "r²SCAN", "program": "our DFT code", "energy_above_hull_meV_per_atom": 52, "magnetic_order": "antiferromagnetic"}, "run_times": {"this_property": ["Our DFT code, r²SCAN single point with Bader charges (20 atoms, 378 k-points, spin-polarised): 4.5 min on 16 vCPUs (Intel Xeon)."]}}